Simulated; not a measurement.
{"formula": "BiNiO3", "space_group": "P-1", "property": "electric field gradients and quadrupole couplings", "method": {"name": "r²SCAN+U (U = 2.4 eV on Ni)", "program": "our DFT code", "known_error": "In our tests on 74 crystals, none a known magnet or with a U, 83 quadrupole couplings lay typically 10% from the measured ones, but small ones can be far off, and in four salts with nearly degenerate d orbitals Fe's Mössbauer splittings were mostly 1.6 to 3 times too large."}, "notes": ["The gradients are for atoms at rest. Vzz is the tensor's principal value of largest size. A coupling is the size of eQVzz/h, for the isotope's tabulated quadrupole moment Q (Stone, IAEA, INDC(NDS)-0833, 2021, and for Bi arXiv:2503.19488). A site's number counts its element's sites in the structure's order. The gradients are calculated with harder PAW data than usual, which can change the gradients at elements other than Bi by about a tenth.", "Spin–orbit coupling is left out, which can move the gradients at and beside Bi. In our tests it moved some heavy elements' by next to nothing, and Bi's in Bi₂Se₃ by over half.", "The gradient at Ni1, Ni2, Ni3 and Ni4 is less sure than the known error says. In our repeats of gradients over 0.3 × 10²¹ V/m² that passed our other checks, our DFT code's and VASP's sizes differed by over a quarter at 17 of 48 sites of Ni and 12 of 44 of Ir, against 4% of all others.", "The gradients are those of the magnetic state, whose order, uneven filling of the orbitals or slight distortion can give a site a gradient or an asymmetry that the structure's symmetry forbids. Where it makes a site's atoms differ, the largest is given. An NQR line leaves out the hyperfine field of that order, which would split it.", "The remaining notes are on the crystal's structure and ground state.", "The measured crystal that matches it was made under high pressure, and may be only metastable at normal pressure.", "In our tests on oxides of divalent Mn or Ni, the gap in r²SCAN with a U was mostly too narrow, by up to 1.8 eV.", "r²SCAN+U can choose the wrong magnetic order, or give one to a crystal that really has none."], "caution": "Some of these results are doubtful; see the notes after them.", "structure": {"cell": {"a": 5.403, "b": 5.666, "c": 7.735, "alpha": 87.88, "beta": 90.05, "gamma": 88.28}, "sites": [["Bi", "2i", 0.0087, 0.445, 0.2311], ["Bi", "2i", 0.4891, 0.9406, 0.2774], ["Ni", "1a", 0, 0, 0], ["Ni", "1b", 0, 0, 0.5], ["Ni", "1e", 0.5, 0.5, 0], ["Ni", "1h", 0.5, 0.5, 0.5], ["O", "2i", 0.1434, 0.965, 0.7494], ["O", "2i", 0.1658, 0.6719, 0.0306], ["O", "2i", 0.2152, 0.7302, 0.4128], ["O", "2i", 0.3169, 0.1658, 0.086], ["O", "2i", 0.3281, 0.1874, 0.4566], ["O", "2i", 0.3933, 0.422, 0.7589]], "relaxed_in": "r²SCAN+U (U = 2.4 eV on Ni)", "starting_structure": "a measured one from the Crystallography Open Database"}, "values": {"sites": {"Bi1": {"Vzz_1e21_V_per_m2": -37.3, "asymmetry": 0.52, "Vzz_axis": "at 16° to its shortest bond (to O)", "isotope": "209Bi", "quadrupole_coupling_size_MHz": 381, "highest_NQR_line_MHz": 62.1}, "Bi2": {"Vzz_1e21_V_per_m2": 29.1, "asymmetry": 0.22, "Vzz_axis": "at 76° to its shortest bond (to O)", "isotope": "209Bi", "quadrupole_coupling_size_MHz": 297, "highest_NQR_line_MHz": 49.4}, "Ni1": {"Vzz_1e21_V_per_m2": -2.68, "asymmetry": 0.07, "isotope": "61Ni", "quadrupole_coupling_size_MHz": 10.5, "highest_NQR_line_MHz": 5.25}, "Ni2": {"Vzz_1e21_V_per_m2": 4.32, "asymmetry": 0.95, "isotope": "61Ni", "quadrupole_coupling_size_MHz": 16.9, "highest_NQR_line_MHz": 9.64}, "Ni3": {"Vzz_1e21_V_per_m2": 8.52, "asymmetry": 0.05, "isotope": "61Ni", "quadrupole_coupling_size_MHz": 33.4, "highest_NQR_line_MHz": 16.7}, "Ni4": {"Vzz_1e21_V_per_m2": 2.76, "asymmetry": 0.42, "isotope": "61Ni", "quadrupole_coupling_size_MHz": 10.8, "highest_NQR_line_MHz": 5.56}, "O1": {"Vzz_1e21_V_per_m2": 11.4, "asymmetry": 0.56, "isotope": "17O", "quadrupole_coupling_size_MHz": 7.05, "highest_NQR_line_MHz": 2.01}, "O2": {"Vzz_1e21_V_per_m2": -2.84, "asymmetry": 0.26, "isotope": "17O", "quadrupole_coupling_size_MHz": 1.76, "highest_NQR_line_MHz": 0.52}, "O3": {"Vzz_1e21_V_per_m2": 8.38, "asymmetry": 0.62, "isotope": "17O", "quadrupole_coupling_size_MHz": 5.19, "highest_NQR_line_MHz": 1.46}, "O4": {"Vzz_1e21_V_per_m2": 11.6, "asymmetry": 0.43, "isotope": "17O", "quadrupole_coupling_size_MHz": 7.16, "highest_NQR_line_MHz": 2.08}, "O5": {"Vzz_1e21_V_per_m2": 4.68, "asymmetry": 0.21, "isotope": "17O", "quadrupole_coupling_size_MHz": 2.9, "highest_NQR_line_MHz": 0.861}, "O6": {"Vzz_1e21_V_per_m2": 6.91, "asymmetry": 0.46, "isotope": "17O", "quadrupole_coupling_size_MHz": 4.28, "highest_NQR_line_MHz": 1.23}}}, "ground_state": {"method": "r²SCAN+U", "program": "our DFT code", "energy_above_hull_meV_per_atom": 25, "magnetic_order": "ferrimagnetic"}, "notes_on_the_results": {"notes": ["By Löwdin's projections, Bi1's p orbital along the axis of Vzz holds 0.60 electrons, and the two across it 0.53 each on average; Bi2's p orbital along the axis of Vzz holds 0.55 electrons, and the two across it 0.58 each on average. These counts move charge from anions to cations, so they compare only between sites with like neighbours, and to about 0.03 electron. So small an imbalance says little about the gradient.", "Where the asymmetry is near 1, Vzz's sign and axis say little.", "The remaining notes are on the crystal's structure and ground state.", "Its opposed Ni moments are equal, as in an antiferromagnet, and it counts as ferrimagnetic only because no symmetry relates their sites."]}, "run_times": {"this_property": ["Our DFT code, r²SCAN+U single point with electric field gradients (20 atoms, 168 k-points, spin-polarised, 800 eV cutoff): 1.8 min on 16 vCPUs (AMD EPYC).", "Our DFT code, r²SCAN+U single point (20 atoms, 168 k-points, spin-polarised): 78 s on 16 vCPUs (AMD EPYC).", "Together these used 49 vCPU-minutes."]}}